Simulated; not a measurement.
{"material": "amorphous La₀.₇Ta₀.₃O₁.₈ on InP", "family": "amorphous insulators on silicon, germanium and other cubic channels", "design": {"channel": "InP", "host": "La", "guest": "Ta", "share": 0.3, "nitrogen": 0}, "what": "one cell of amorphous La₀.₇Ta₀.₃O₁.₈", "formula": "La24Ta10O61", "method": "Quenched from the melt with the learned potential PET-MAD, which also gave the vibrations, and relaxed with its cell in r²SCAN (our DFT code). The gap with vibrations is from one snapshot, so its difference from the gap at rest is noisy. A gap is at Γ. It passes over one filled level for every 20 anions, and up to as many empty ones that are spread over fewer than ten atoms. The optical permittivity is from r²SCAN in VASP.", "check_against_measurements": {"summary": "This method failed its check, against internal photoemission from one group on 12 channels and photoemission from seven groups on silicon. Between channels, a change in the insulator's conduction edge over the channel's valence edge was 0.68 eV off (root mean square), where 0.5 was allowed and predicting no change gives 0.70. A change of insulator was 0.69 eV off for electrons, against 0.64, and 0.87 for holes, against 0.92. Without silica, both were about twice as far off as predicting no change. Against internal photoemission, the conduction edges of insulators other than silica lay 0.5 eV too low on silicon, on average, and 0.5 eV too high on germanium. Barriers for holes were 0.7 eV too high on average, and Al₂O₃'s and HfO₂'s on silicon 0.9 to 2.3 eV too high. Nine of the alloy channels weren't compared, SiGe among them. The channel's gap, which the barrier for electrons subtracts, is unchecked, as are the density, the permittivity and the bonds.", "properties": {}}, "caveats": ["By our own rule, a cell is partly crystallised if its cations' strongest Bragg peak is over half a perfect crystal's. Glassy ones have 0.15 to 0.4 of it, and some lie between.", "The hybrid's gaps of these glasses can miss those of real films by about 2 eV either way. Silica's is 9.9 eV against a measured 8.9 (Afanas'ev and Stesmans, 2000)."], "quench_ps": 14.1, "partly_crystallised": false, "density_g_cm3": 6.549, "optical_permittivity_zz": 3.922, "gap_ev": {"r2scan": 4.307, "hse06": 5.346, "dielectric_dependent_pbe0": 6.143, "dielectric_dependent_pbe0_with_vibrations": 5.741}, "cations": {"La": {"anions_around": 6.875, "median_bond_angstrom": 2.49}, "Ta": {"anions_around": 5.2, "median_bond_angstrom": 1.931}}, "largest_force_left_ev_angstrom": 0.028, "structure_from_learned_potential": {"lattice_angstrom": [[11.563, 0.0, 0.0], [0.0, 11.563, 0.0], [0.0, 0.0, 11.563]], "sites_fractional": [["La", 0.3262, 0.8993, 0.477], ["O", 0.759, 0.1459, 0.4771], ["La", 0.8999, 0.471, 0.0218], ["La", 0.2978, 0.5036, 0.4861], ["O", 0.7668, 0.3461, 0.6817], ["La", 0.599, 0.5623, 0.9855], ["La", 0.4619, 0.6972, 0.6776], ["O", 0.4975, 0.9092, 0.6249], ["O", 0.3573, 0.7014, 0.4985], ["O", 0.9613, 0.7036, 0.0908], ["O", 0.2437, 0.2887, 0.1713], ["O", 0.1024, 0.4377, 0.041], ["O", 0.1118, 0.8625, 0.3048], ["La", 0.5974, 0.485, 0.2876], ["O", 0.9769, 0.9841, 0.4614], ["La", 0.1414, 0.834, 0.0968], ["O", 0.7829, 0.2877, 0.0603], ["La", 0.3785, 0.3743, 0.7627], ["O", 0.6651, 0.761, 0.718], ["O", 0.2663, 0.9692, 0.9875], ["O", 0.753, 0.5712, 0.1413], ["Ta", 0.1238, 0.3325, 0.907], ["O", 0.7725, 0.8755, 0.1886], ["Ta", 0.6353, 0.2393, 0.1259], ["La", 0.7432, 0.6679, 0.4861], ["O", 0.1659, 0.3461, 0.3876], ["O", 0.4666, 0.8872, 0.3311], ["Ta", 0.4863, 0.7644, 0.2276], ["O", 0.2891, 0.3723, 0.9413], ["O", 0.1219, 0.1791, 0.9513], ["O", 0.3442, 0.2977, 0.569], ["Ta", 0.6633, 0.9125, 0.653], ["O", 0.6949, 0.8851, 0.4978], ["O", 0.2807, 0.0501, 0.6089], ["La", 0.8392, 0.1497, 0.6562], ["O", 0.6015, 0.9329, 0.9007], ["O", 0.8354, 0.9302, 0.6853], ["O", 0.9231, 0.7607, 0.5551], ["O", 0.4875, 0.1015, 0.4379], ["La", 0.9192, 0.1289, 0.0686], ["O", 0.1824, 0.098, 0.3695], ["O", 0.7448, 0.7555, 0.9986], ["La", 0.1711, 0.6833, 0.7528], ["O", 0.3241, 0.5473, 0.6872], ["O", 0.9662, 0.2813, 0.5532], ["La", 0.9755, 0.452, 0.6743], ["O", 0.4246, 0.4152, 0.3536], ["O", 0.3629, 0.1577, 0.8226], ["Ta", 0.6919, 0.4804, 0.7196], ["O", 0.4434, 0.6471, 0.9009], ["O", 0.6523, 0.0723, 0.6944], ["O", 0.1052, 0.5604, 0.5564], ["La", 0.0599, 0.695, 0.4155], ["O", 0.9619, 0.3451, 0.8757], ["O", 0.0408, 0.8456, 0.7677], ["O", 0.5574, 0.8432, 0.108], ["O", 0.0383, 0.0617, 0.6699], ["La", 0.2967, 0.5638, 0.0601], ["O", 0.8767, 0.6949, 0.3213], ["La", 0.8584, 0.7318, 0.8148], ["O", 0.5646, 0.3805, 0.0869], ["O", 0.0041, 0.5932, 0.8227], ["O", 0.3125, 0.8339, 0.7669], ["O", 0.8485, 0.9702, 0.9602], ["La", 0.8514, 0.3004, 0.3835], ["Ta", 0.7067, 0.9215, 0.0216], ["O", 0.4834, 0.1645, 0.1494], ["La", 0.3291, 0.163, 0.0207], ["Ta", 0.8238, 0.7193, 0.1695], ["O", 0.1569, 0.3419, 0.7455], ["La", 0.4146, 0.8402, 0.9448], ["O", 0.6962, 0.0761, 0.1053], ["La", 0.6581, 0.0277, 0.3547], ["La", 0.3779, 0.2297, 0.3354], ["O", 0.6606, 0.2627, 0.2809], ["O", 0.9742, 0.3606, 0.2154], ["La", 0.1542, 0.2062, 0.5565], ["O", 0.2092, 0.7015, 0.9598], ["O", 0.5654, 0.4351, 0.8178], ["O", 0.3304, 0.7677, 0.1598], ["O", 0.1754, 0.5447, 0.2514], ["O", 0.4795, 0.6017, 0.1555], ["O", 0.7634, 0.5372, 0.8687], ["Ta", 0.1323, 0.3885, 0.2353], ["O", 0.5922, 0.5458, 0.6053], ["O", 0.0698, 0.0178, 0.1466], ["O", 0.1387, 0.8331, 0.5587], ["La", 0.2003, 0.0042, 0.7904], ["Ta", 0.0517, 0.0201, 0.3152], ["La", 0.4646, 0.1254, 0.6387], ["O", 0.7595, 0.478, 0.4085], ["O", 0.9212, 0.1191, 0.276], ["O", 0.6041, 0.6901, 0.3231], ["O", 0.8168, 0.5798, 0.6595], ["Ta", 0.9945, 0.9006, 0.6107]]}, "structure_after_r2scan": {"lattice_angstrom": [[11.81, -0.211, -0.268], [-0.211, 11.57, -0.142], [-0.268, -0.142, 11.367]], "sites_fractional": [["La", 0.3176, 0.906, 0.4658], ["O", 0.7681, 0.142, 0.4716], ["La", 0.8935, 0.4581, 0.0218], ["La", 0.2908, 0.5128, 0.4764], ["O", 0.7586, 0.3458, 0.6655], ["La", 0.5993, 0.5621, 0.9834], ["La", 0.4655, 0.7076, 0.6739], ["O", 0.5032, 0.9136, 0.6176], ["O", 0.3409, 0.7102, 0.4891], ["O", 0.9651, 0.702, 0.0864], ["O", 0.2338, 0.2852, 0.1726], ["O", 0.097, 0.4313, 0.0436], ["O", 0.1433, 0.8619, 0.3072], ["La", 0.594, 0.4767, 0.2881], ["O", 0.9802, 0.9501, 0.4451], ["La", 0.1485, 0.829, 0.0947], ["O", 0.7801, 0.2766, 0.0549], ["La", 0.3717, 0.3892, 0.7628], ["O", 0.673, 0.7723, 0.7098], ["O", 0.2679, 0.9719, 0.993], ["O", 0.754, 0.5707, 0.1407], ["Ta", 0.1186, 0.3308, 0.9026], ["O", 0.7848, 0.8738, 0.1889], ["Ta", 0.6348, 0.2335, 0.1224], ["La", 0.747, 0.6697, 0.4881], ["O", 0.1612, 0.3434, 0.3889], ["O", 0.472, 0.8891, 0.3351], ["Ta", 0.4861, 0.7559, 0.2402], ["O", 0.2828, 0.3781, 0.9437], ["O", 0.1211, 0.1776, 0.9416], ["O", 0.3433, 0.3021, 0.57], ["Ta", 0.6671, 0.9188, 0.6411], ["O", 0.6923, 0.8861, 0.4845], ["O", 0.2878, 0.0548, 0.6078], ["La", 0.8439, 0.1573, 0.6604], ["O", 0.584, 0.9353, 0.919], ["O", 0.8402, 0.9417, 0.6734], ["O", 0.9268, 0.753, 0.5705], ["O", 0.4866, 0.1139, 0.4436], ["La", 0.9153, 0.1228, 0.0734], ["O", 0.1871, 0.093, 0.3745], ["O", 0.7434, 0.7536, 0.9958], ["La", 0.1714, 0.6881, 0.7438], ["O", 0.3213, 0.5579, 0.6808], ["O", 0.968, 0.2847, 0.5552], ["La", 0.9684, 0.4608, 0.6675], ["O", 0.4192, 0.4184, 0.3509], ["O", 0.3645, 0.1679, 0.8246], ["Ta", 0.6865, 0.4749, 0.7156], ["O", 0.4643, 0.6554, 0.8808], ["O", 0.6603, 0.0766, 0.6959], ["O", 0.1013, 0.566, 0.5516], ["La", 0.059, 0.7089, 0.4194], ["O", 0.9584, 0.3396, 0.8652], ["O", 0.0407, 0.8545, 0.7777], ["O", 0.566, 0.8281, 0.1244], ["O", 0.043, 0.0661, 0.6622], ["La", 0.2922, 0.5565, 0.0735], ["O", 0.8788, 0.698, 0.3214], ["La", 0.8622, 0.7303, 0.817], ["O", 0.5665, 0.372, 0.0818], ["O", 0.0064, 0.599, 0.8181], ["O", 0.3199, 0.8362, 0.7697], ["O", 0.8308, 0.9748, 0.9553], ["La", 0.8519, 0.3027, 0.3831], ["Ta", 0.7024, 0.9174, 0.0286], ["O", 0.4875, 0.1557, 0.1507], ["La", 0.3306, 0.1725, 0.0216], ["Ta", 0.8314, 0.7193, 0.1631], ["O", 0.1523, 0.3499, 0.7412], ["La", 0.4109, 0.8332, 0.9587], ["O", 0.6977, 0.069, 0.1214], ["La", 0.6407, 0.0329, 0.3493], ["La", 0.3668, 0.2327, 0.3478], ["O", 0.6653, 0.2676, 0.2791], ["O", 0.9671, 0.3676, 0.2146], ["La", 0.1537, 0.2127, 0.5607], ["O", 0.2235, 0.6942, 0.9586], ["O", 0.5662, 0.4198, 0.812], ["O", 0.3337, 0.7576, 0.1681], ["O", 0.1799, 0.5395, 0.2575], ["O", 0.48, 0.5946, 0.1495], ["O", 0.7611, 0.5318, 0.8709], ["Ta", 0.1257, 0.3851, 0.2333], ["O", 0.5875, 0.5478, 0.6067], ["O", 0.0449, 0.9887, 0.1449], ["O", 0.1401, 0.8413, 0.5747], ["La", 0.2109, 0.0026, 0.7854], ["Ta", 0.0561, 0.0121, 0.3155], ["La", 0.4708, 0.1286, 0.6496], ["O", 0.7611, 0.4794, 0.4093], ["O", 0.9517, 0.1326, 0.2824], ["O", 0.5846, 0.6756, 0.3472], ["O", 0.8099, 0.5805, 0.6651], ["Ta", 0.9927, 0.9036, 0.6177]]}, "run_times": ["r²SCAN and HSE06 on the channel's crystal in our DFT code (8 atoms): 28 s on 16 vCPUs (AMD EPYC).", "melt, quench and vibrations of the glass with PET-MAD, 6 runs (95 atoms): 2,157 to 3,503 s each on 4 vCPUs (AMD EPYC).", "r²SCAN relaxation of the glass in our DFT code, 6 runs (95 atoms): 153 to 1,189 s each on 16 vCPUs (AMD EPYC, Intel Xeon).", "levels of the glass in our DFT code, once with HSE06 and twice with dielectric-dependent PBE0, 6 runs (95 atoms): 379 to 467 s each on 16 vCPUs (AMD EPYC, Intel Xeon).", "melt and quench of the insulator on the channel with PET-MAD, 10 runs (229 atoms): 446 to 1,951 s each on 16 vCPUs (AMD EPYC, Intel Xeon).", "r²SCAN relaxation of the stack in our DFT code, 10 runs (229 atoms): 305 to 992 s each on 16 vCPUs (AMD EPYC, Intel Xeon)."]}